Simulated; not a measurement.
{"formula": "Sr3Cr2O8", "space_group": "P-1", "property": "band gap", "method": {"name": "HSE06, without phonons or spin–orbit coupling", "program": "dft", "known_error": "In our tests on 44 magnetic insulators of 3d metals, HSE06 missed the measured gap, mostly an edge of absorption, by 0.7 eV on average, and was usually too wide."}, "notes": ["The least direct gap is taken within one spin.", "HSE06's band edges were sought on its k-mesh, at points where the ground state's bands lie at or near their edges, and where its own levels pointed to a narrower gap. So a place that symmetry doesn't fix is usually taken from those bands, and is only rough.", "HSE06 can hold up moments and open a false gap in a compound that is really a metal, as many with one d electron or a mixed valence are.", "Coordinates of k are in the reciprocal axes of the conventional cell.", "The remaining notes are on the crystal's structure and ground state.", "r²SCAN+U can choose the wrong magnetic order, or give one to a crystal that really has none."], "caution": "The crystal's structure or ground state is in some doubt; see the notes after the results.", "values": {"band_gap_eV": 2.16, "gap_type": "indirect", "valence_top_at": "zone-boundary point k = (0.5, 0.5, 0.5)", "conduction_bottom_at": "zone-boundary point k = (0, 0.5, 0.5)", "least_direct_gap_eV": 2.3, "least_direct_gap_at": "near k = (−0.32, 0.47, 0.51)", "sizes_of_the_largest_moments_within_atomic_spheres_μB": {"Cr": 0.77}}, "structure": {"cell": {"a": 5.575, "b": 7.423, "c": 9.314, "alpha": 69.55, "beta": 89.89, "gamma": 89.78}, "sites": [["Sr", "2i", 0.2051, 0.2482, 0.2522], ["Sr", "2i", 0.2474, 0.6605, 0.4447], ["Sr", "2i", 0.25, 0.8483, 0.0409], ["Cr", "2i", 0.2603, 0.0633, 0.6541], ["Cr", "2i", 0.2608, 0.4405, 0.8421], ["O", "2i", 0.0117, 0.0492, 0.7657], ["O", "2i", 0.0372, 0.4741, 0.7105], ["O", "2i", 0.2177, 0.6144, 0.9158], ["O", "2i", 0.2235, 0.8973, 0.5719], ["O", "2i", 0.2452, 0.2188, 0.9815], ["O", "2i", 0.2873, 0.286, 0.5177], ["O", "2i", 0.4666, 0.5498, 0.2415], ["O", "2i", 0.4925, 0.97, 0.2334]], "relaxed_in": "r²SCAN+U (U = 1 eV on Cr)", "starting_structure": "a calculated one from the Alexandria database"}, "ground_state": {"method": "r²SCAN+U", "program": "dft", "energy_above_hull_meV_per_atom": 0, "band_gap_eV": 0.44, "magnetic_order": "ferromagnetic", "kind_of_order_is_decided_in_this_method": false}, "notes_on_the_results": {"notes": ["Both edges belong to the majority spin.", "The remaining notes are on the crystal's structure and ground state.", "The magnetic order is undecided, since the lowest states are too close to rank with confidence.", "The gap depends on the order: in r²SCAN+U and on the same k-points, another state, with opposed spins and no net moment, has a gap that is 0.19 eV wider."]}, "run_times": {"this_property": ["HSE06 single point with band energies (26 atoms, 24 k-points, bands at 5 k-points, spin-polarised): 96 s on 16 vCPUs (AMD EPYC)."]}}